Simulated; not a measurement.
{"formula": "NH4AlF4", "space_group": "P4_2/mbc", "property": "dielectric response", "method": {"name": "r²SCAN perturbation theory for the field, and r²SCAN+rVV10 finite displacements for the vibrations, at 0 K", "program": "dft"}, "notes": ["Harmonic stretches of bonds to H lie several per cent above the real ones.", "Any group that turns in the real crystal, and would add to the static permittivity, is held here in one orientation.", "The indices and the reflectance, at normal incidence, hold well below the gap and above the vibrations, and the polarisability is by Clausius and Mossotti's relation. A single permittivity is a mean over directions, and the single index and the reflectance follow from the mean electronic permittivity. The principal indices are listed lowest first, and the birefringence is their spread.", "Tensors have x along a and y in the plane of a and b, and a Born tensor is that of the atom at its site's listed position, with a row for each direction of the field. An element's sites are numbered in the structure's order.", "The listed frequencies are harmonic, at Γ and transverse, with each degenerate set given once. Stability away from Γ wasn't calculated.", "The remaining notes are on the crystal's structure and ground state.", "The gap in r²SCAN+rVV10 is typically 20 to 30% too narrow, by our tests."], "values": {"static_permittivity": 6.09, "electronic_permittivity": 2.07, "ionic_permittivity": 4.02, "refractive_index": 1.44, "principal_refractive_indices": [1.427, 1.443, 1.443], "birefringence": 0.016, "reflectance_below_the_gap": 0.032, "electronic_polarisability_Å3_per_formula_unit": 4.97, "static_permittivity_tensor": [[6.42, 0, 0], [0, 6.42, 0], [0, 0, 5.43]], "electronic_permittivity_tensor": [[2.08, 0, 0], [0, 2.08, 0], [0, 0, 2.04]], "born_charges_e": [{"site": "N", "mean": -0.59, "tensor": [[-0.63, 0, 0], [0, -0.63, 0], [0, 0, -0.52]]}, {"site": "H", "mean": 0.48, "tensor": [[0.29, 0, -0.01], [0, 0.71, -0.23], [0, -0.23, 0.43]]}, {"site": "Al", "mean": 2.94, "tensor": [[2.96, -0.08, 0], [0.09, 2.94, 0], [0, 0, 2.9]]}, {"site": "F1", "mean": -1.1, "tensor": [[-0.81, 0.01, 0], [-0.01, -1.2, 0], [0, 0, -1.27]]}, {"site": "F2", "mean": -1.03, "tensor": [[-1.16, 0.41, 0], [0.42, -1.16, 0], [0, 0, -0.78]]}], "infrared_active_frequencies_cm-1": [65, 157, 179, 194, 211, 223, 258, 265, 341, 344, 415, 424, 440, 548, 561, 629, 630, 652, 1439, 1465, 1533, 1709, 3288, 3288, 3327], "permittivity_that_each_adds": [0.04, 0.86, 0.0, 0.86, 0.16, 0.02, 0.3, 0.11, 0.11, 0.92, 0.01, 0.0, 0.01, 0.02, 0.0, 0.14, 0.13, 0.23, 0.01, 0.04, 0.0, 0.0, 0.04, 0.0, 0.01], "other_optical_frequencies_cm-1": [33, 55, 123, 139, 171, 182, 183, 183, 213, 236, 237, 244, 244, 259, 281, 303, 340, 351, 383, 383, 419, 424, 435, 438, 451, 476, 478, 479, 481, 523, 528, 535, 535, 639, 653, 661, 663, 763, 1454, 1465, 1504, 1504, 1532, 1707, 1708, 1709, 1758, 1758, 1813, 1814, 3251, 3251, 3269, 3269, 3288, 3288, 3329, 3329, 3361], "highest_polar_longitudinal_frequency_cm-1": 3361}, "measured": ["Measured on NH4AlF4 (phase not stated): refractive index 1.4 (at 589 nm)."], "structure": {"cell": {"a": 5.016, "c": 12.609}, "sites": [["N", "4b", 0, 0, 0.25], ["H", "16i", 0.0013, 0.1684, 0.2033], ["Al", "4c", 0, 0.5, 0], ["F", "8f", 0, 0.5, 0.1407], ["F", "8h", 0.1958, 0.1962, 0]], "relaxed_in": "r²SCAN+rVV10", "starting_structure": "a measured one from the Crystallography Open Database"}, "ground_state": {"method": "r²SCAN+rVV10", "program": "dft", "energy_above_hull_meV_per_atom": 0, "magnetic_order": "none"}, "notes_on_the_results": {"notes": ["Of the 4.02 that the ions add to the mean permittivity, 0.92 comes from the vibration at 344 cm⁻¹ (kinetic energy 51% F and 46% Al), 0.86 from that at 157 cm⁻¹ (50% N, 28% F and 15% H) and 0.86 from that at 194 cm⁻¹ (61% N, 23% F and 16% H). The polar vibrations' mean frequency, weighted by what each adds and taken over inverse squares, is 226 cm⁻¹. That leaves out those under 157 cm⁻¹, which together add only 0.04.", "The lowest optical vibration's kinetic energy is 95% F, and the highest one's 91% H.", "The structure's symmetry forbids piezoelectricity."], "on_the_method": {"known_error": "In our tests against measurements, in r²SCAN, electronic permittivities of main-group and closed-shell compounds were typically 4% too high (65 crystals), and static ones under 20 were 4% off (85, mostly measured at room temperature), but no tested crystal was molecular or hydrogen-bonded."}}, "run_times": {"this_property": ["r²SCAN+rVV10 finite-difference Γ-point phonons with their ground state (40 atoms, 32 k-points): 77 s on 16 vCPUs (AMD EPYC).", "r²SCAN DFPT permittivity and Born charges with their ground state (40 atoms, 32 k-points, further k-points of its own for the field's response): 14 s on 16 vCPUs (AMD EPYC).", "Together these used 24 vCPU-minutes."]}}